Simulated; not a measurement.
{"formula": "Zr3PdIn4", "space_group": "P4/mmm", "property": "orbital make-up of the electronic states", "method": {"name": "r²SCAN, with Löwdin's projections of the states", "program": "our DFT code", "known_error": "In our tests on 61 crystals, our DFT code and VASP agreed within 0.05 eV on a centre and 1 point on a share nine times in ten, but another choice of orbitals often changes a share by 10 to 60% of itself, and typically moves a centre by 0.1 eV, or by 0.3 for an early metal's d and 0.7 for a metal's p."}, "notes": ["Our DFT code projects the states on free atoms' orbitals, made orthogonal by Löwdin's method, and our own script averages over energy, so counts and shares are approximate.", "A shell's centre is the mean energy of the middle 80% of its filled states, over all its element's atoms, and its marks are the means around their 10% and 90% points. Its count includes its share of the bonds, so a formally empty shell has one too.", "Energies are from the Fermi level, and states are counted down to −12 eV, or −17 for Zr 4d, In 5s and In 5p. A shell may have gaps between its marks, so its centre is a mean and needn't be a level. Weight in a distant band can pull a mark far out, and the centre too.", "Densities of states are of both spins, and are converged to about 5%, except beside narrow peaks and in dips. Those at the Fermi level are averaged over about 0.1 eV, so beside a steep edge they take in its tail.", "The rest of the states lies in shells that aren't named, such as most elements' outer s, or in no orbital, as between the atoms. Most metals' empty p shells aren't projected on, so their neighbours' counts and shares take in part of that weight.", "These states are calculated without spin–orbit coupling, which would split In 5p."], "structure": {"cell": {"a": 3.184, "c": 16.431}, "sites": [["Zr", "1a", 0, 0, 0], ["Zr", "2g", 0, 0, 0.2672], ["Pd", "1b", 0, 0, 0.5], ["In", "2h", 0.5, 0.5, 0.1332], ["In", "2h", 0.5, 0.5, 0.397]], "relaxed_in": "r²SCAN", "starting_structure": "a calculated one from the Alexandria database"}, "values": {"filled_shells": {"Zr 4d": {"electrons_per_atom": 3.1, "centre_eV": -1.58, "lower_mark_eV": -4.7, "upper_mark_eV": -0.3}, "Pd 4d": {"electrons_per_atom": 9.4, "centre_eV": -3.24, "lower_mark_eV": -4.8, "upper_mark_eV": -1.8}, "In 5s": {"electrons_per_atom": 1.0, "centre_eV": -6.25, "lower_mark_eV": -8.4, "upper_mark_eV": -2.8}, "In 5p": {"electrons_per_atom": 2.2, "centre_eV": -3.01, "lower_mark_eV": -6.8, "upper_mark_eV": -0.8}}, "states_at_the_fermi_level_per_eV_per_atom": 0.45, "mean_states_per_eV_per_atom_in_ranges_from_the_fermi_level": {"−1.5 to 0 eV": 0.68, "−0.3 to 0 eV": 0.49, "0 to 0.3 eV": 0.45, "0 to 1.5 eV": 0.46}, "shares_at_the_fermi_level_percent": {"Zr 4d": 69, "In 5p": 19, "Pd 4d": 4, "In 5s": 3, "the rest": 5}, "states_at_the_fermi_level_per_eV_per_atom_of_its_element": {"Zr 4d": 0.82, "Pd 4d": 0.15, "In 5s": 0.022, "In 5p": 0.17}}, "ground_state": {"method": "r²SCAN", "program": "our DFT code", "energy_above_hull_meV_per_atom": 41, "magnetic_order": "none"}, "notes_on_the_results": {"notes": ["Within 1.5 eV of the Fermi level the density of states, per eV and atom and averaged over about 0.1 eV, is highest (0.87) at −0.70 eV. Within 1.5 eV of the Fermi level it is lowest (0.37) at +0.95 eV."]}, "run_times": {"this_property": ["Our DFT code, r²SCAN single point with density of states (8 atoms, 363 k-points, 1,764-point k-mesh for the density of states): 15 s on 16 vCPUs (AMD EPYC)."]}}